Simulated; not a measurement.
{"formula": "CdTe", "space_group": "F-43m", "property": "the elastic constants, and the bulk, shear and Young's moduli", "method": {"name": "small strains, starting from the crystal as relaxed in r²SCAN+D4", "program": "our DFT code", "run_in": "r²SCAN+D4", "as_run": ["Our DFT code strained the relaxed crystal, in r²SCAN+D4."], "in_general": "The cell is strained slightly along each independent direction, its atoms are relaxed, and the elastic constants are read from the stresses, in the ground state's own method and magnetic order. The moduli are Hill's means for a dense polycrystal at 0 K. They say how a perfect crystal gives at first, and nothing of when it yields or breaks. Our DFT code, VASP or ABINIT gives the forces and stresses, and our own scripts fit the constants to them. Outside our DFT code they also relax the atoms, and they correct VASP's stress for its cutoff."}, "notes": ["Our DFT code strained the relaxed crystal, in r²SCAN+D4."], "structure": {"cell": {"a": 6.532}, "sites": [["Cd", "4a", 0, 0, 0], ["Te", "4c", 0.25, 0.25, 0.25]], "relaxed_in": "r²SCAN+D4", "starting_structure": "a measured one from the Crystallography Open Database"}, "values": {"bulk_modulus_in_GPa": 42, "shear_modulus_in_GPa": 14, "Young's_modulus_in_GPa": 38}, "notes_on_the_results": {"notes": ["Elastic constants in GPa (atoms relaxed under strains of about 1%): C₁₁ = 52.6, C₁₂ = 36.1, C₄₄ = 19.8.", "A polycrystal, by Hill's mean: bulk modulus 41.6 GPa, shear modulus 14.0 GPa, Young's modulus 37.7 GPa, Poisson's ratio 0.35.", "A scan of these strained cells with the program dftd4 found no sharp step in D4."]}, "run_times": {"this_calculation": ["Our DFT code, r²SCAN+D4 relaxation in a fixed cell for the elastic constants, 3 runs (2 atoms, 7×7×7 k-mesh): from 5 s (1 step) to 13 s (3 steps) on 4 vCPUs (Intel Xeon), summing to 31 s.", "dftd4, D4 dispersion coefficients under strain (2 atoms): 2 s on 4 vCPUs (Intel Xeon).", "Together these used 2.2 vCPU-minutes."]}}